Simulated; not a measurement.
{"formula": "RbTiO(PO4)", "space_group": "Pna2_1", "property": "relaxed structure and ground state", "method": {"name": "BLYP", "program": "dft", "in_general": "The crystal is relaxed with density functional theory in a plane-wave PAW code, using BLYP, a GGA functional, with spin. DFT starts from a learned potential's guess (PET-MAD or PET-OMat) where that lies near the starting structure, and from the starting structure too where the guess goes far. A few collinear magnetic orders are tried wherever a moment survives, and the relaxation keeps the starting symmetry unless such an order lowers it. All this is at 0 K, for perfectly ordered crystals, without zero-point energy, spin–orbit coupling, a Hubbard U or long-range dispersion forces."}, "structure": {"cell": {"a": 13.263, "b": 6.653, "c": 10.756}, "sites": [["Rb", "4a", 0.1057, 0.1946, 0], ["Rb", "4a", 0.1164, 0.784, 0.2502], ["Ti", "4a", 0.1291, 0.4982, 0.5748], ["Ti", "4a", 0.2469, 0.765, 0.8232], ["P", "4a", 0, 0.3365, 0.3169], ["P", "4a", 0.1794, 0.003, 0.5648], ["O", "4a", 0.0151, 0.4807, 0.4274], ["O", "4a", 0.0162, 0.5374, 0.6948], ["O", "4a", 0.0954, 0.7987, 0.8395], ["O", "4a", 0.096, 0.2056, 0.2941], ["O", "4a", 0.1145, 0.1922, 0.5938], ["O", "4a", 0.1143, 0.8153, 0.5346], ["O", "4a", 0.221, 0.4559, 0.4346], ["O", "4a", 0.2228, 0.5501, 0.6862], ["O", "4a", 0.2503, 0.4589, 0.1781], ["O", "4a", 0.251, 0.5451, 0.9494]], "relaxed_in": "BLYP", "starting_structure": "a measured one from the Crystallography Open Database", "before_relaxation": {"space_group": "Pna2_1", "cell": {"a": 12.963, "b": 6.503, "c": 10.561}, "sites": [["Rb", "4a", 0.1055, 0.1921, 0], ["Rb", "4a", 0.115, 0.7835, 0.2488], ["Ti", "4a", 0.1271, 0.4997, 0.5745], ["Ti", "4a", 0.2483, 0.768, 0.8231], ["P", "4a", 0.0003, 0.3331, 0.3169], ["P", "4a", 0.1799, 0.0019, 0.5623], ["O", "4a", 0.0145, 0.4791, 0.4286], ["O", "4a", 0.0136, 0.5389, 0.6943], ["O", "4a", 0.0945, 0.8062, 0.8376], ["O", "4a", 0.0981, 0.2018, 0.2952], ["O", "4a", 0.1129, 0.1904, 0.5901], ["O", "4a", 0.1138, 0.8115, 0.5322], ["O", "4a", 0.222, 0.4607, 0.4315], ["O", "4a", 0.2226, 0.5451, 0.6845], ["O", "4a", 0.2479, 0.4579, 0.1743], ["O", "4a", 0.249, 0.5437, 0.9474]]}}, "values": {"volume_Å3_per_atom": 14.83, "density_g_per_cm3": 3.42, "formation_energy_eV_per_atom": -2.662, "band_gap_eV": 2.98, "least_direct_gap_eV": 3.0, "magnetic_order": "none"}, "measured": ["Measured at 293 K: a = 12.963 Å, b = 6.503 Å and c = 10.561 Å (Norberg et al., Acta Crystallographica B, 2003; COD 2103975). The relaxed volume is 6.6% larger. In the measured cell, the relaxed fractional coordinates put every atom within 0.06 Å of its measured place."], "notes_on_the_results": {"notes": ["Relaxed RbTiO(PO₄): space group Pna2_1, 64 atoms in the primitive cell, 14.83 Å³ per atom, 3.42 g/cm³", "Neighbours: Rb1 and Rb2 have 9 O at 2.80 to 3.50 Å [more O from 3.82 Å]. Ti1 and Ti2 have 6 O at 1.76 to 2.19 Å [TiO₆ octahedron, uneven bonds, angles 81 to 101°]. P1 and P2 have 4 O at 1.54 to 1.57 Å. O1, O4, O6, O9 and O10 have 1 P at 1.54 to 1.57 Å, 1 Ti at 2.00 to 2.19 Å (P–O–Ti 132 to 135°) and 2 Rb at 2.80 to 3.27 Å. O2 has 1 P at 1.57 Å, 1 Ti at 1.99 Å (P–O–Ti 135°) and 2 Rb at 2.83 and 3.19 Å. O3 and O5 have 1 P at 1.56 to 1.57 Å, 1 Ti at 2.03 to 2.05 Å (P–O–Ti 136 to 137°) and 1 Rb at 3.15 to 3.50 Å. O7 has 2 Ti at 1.80 and 1.96 Å (140° apart) and 2 Rb at 2.88 and 3.26 Å. O8 has 2 Ti at 1.76 and 2.08 Å (137° apart) and 2 Rb at 2.86 and 3.18 Å. The shortest Rb–P distance is 3.43 Å, Ti–Ti 3.53 Å, Rb–Ti 3.76 Å and Rb–Rb 3.84 Å.", "Formation energy: −2.662 eV per atom, from bcc Rb (space group Im-3m), hcp Ti (space group P6_3/mmc), black P (space group Cmce; measured enthalpies start from red P or else from white P, which lies higher) and O₂ molecules.", "Magnetism: no moments survive from a start with parallel spins.", "Band gap (BLYP): 2.98 eV, indirect, from Γ to a point near k = (0.5, 0.5, 0.14). The least direct gap is 3.00 eV, at Γ. Here k is in the reciprocal axes of the conventional cell."]}, "run_times": {"this_calculation": ["The learned potential PET-MAD, first guess at the structure, which DFT may not use (64 atoms): 24 s on 4 vCPUs (Intel Xeon).", "BLYP single point, 2 runs (64 atoms): 29 s (12 k-points, spin-polarised) and 41 s (54 k-points) on 16 vCPUs.", "BLYP relaxation (64 atoms, 12 k-points, 9 steps): 34 s on 16 vCPUs (Intel Xeon).", "BLYP single point with band energies, 3 runs (64 atoms, 12 k-points): from 30 s (bands at 17 k-points) to 85 s (bands at 40 k-points) on 16 vCPUs, summing to 2.5 min.", "Together these used 70 vCPU-minutes."]}}